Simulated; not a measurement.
{"title": "Selective deposition: the packing of a layer of Et₂S₂ [diethyl disulfide] on bare TiN(100)", "series": [{"series": "Selective deposition: a layer of Et₂S₂ [diethyl disulfide] on each surface", "what_changes": "the surface"}, {"series": "Selective deposition: a layer of each inhibitor on bare TiN(100)", "what_changes": "the inhibitor"}], "layer": "a layer of C₂H₅S from Et₂S₂, held by S–Ti bonds", "equation": "Et₂S₂ → 2 C₂H₅S*", "notation": "A star marks what is bound to the surface. Each molecule leaves two like fragments, and the spacings and charges are those of one.", "method": {"slab": "The slab was cut from the bulk crystal, with 4 atomic layers. The lowest 2 are held at the bulk's places. Its pattern was then repeated in a wider cell. For this record DFT relaxed all but the 80 held atoms of the slab's 160 (Ti₈₀N₈₀), in a periodic cell of 13.36 by 13.36 Å at 90° (1.78 nm²) that is 25 Å high.", "dft": "Plane-wave PAW DFT, with a cutoff of 510 eV (around which the plane waves fade out), a 2×2 mesh of k-points shifted from Γ by 0.5 and 0.5 of a step, Gaussian smearing of 0.2 eV and a dipole correction. Each gas is one molecule in a box, at the same cutoff. Structures were converged on r²SCAN+rVV10's own forces, nearly always to 0.04 eV/Å, and to 0.1 unless a doubt says otherwise, by our optimiser, in which a learned potential only chooses the next point. Each energy is then a single point with a search for lower electronic states, magnetic ones included. The values in optB88-vdW, rev-vdW-DF2 and RPBE are such single points on r²SCAN+rVV10's structures, and not those methods' own minima or saddles. RPBE has no dispersion term, so can put a state that dispersion binds, as it does a large adsorbed molecule, far too high.", "form": "Its form is the product of a first reaction on the clean face: scission of its S–S bond.", "search": "Molecules were added one at a time, from 597 starts in all, which the potential PET-MAD (PET-MAD-S 1.6, learned from r²SCAN without spin), with D3(BJ) added, relaxed and ranked. The molecules could change their sites, and evenly spaced starts were tried too. The best were also annealed from 450 K with a second learned potential. At each listed coverage DFT took a few steps from the best few of each search, and relaxed the lowest. A lower packing may exist."}, "known_errors": ["This method's transition states missed our check against measurements: r²SCAN+rVV10 put 18 of 19, mostly of small molecules on silicon and metals, lower against the gas than experiments do, and was off by 0.38 eV on average (76% of their mean size, or 3.7 decades in a rate at 250 °C), and rev-vdW-DF2 by 0.30 eV (59%). A second check judged r²SCAN+rVV10's mean errors by pass marks that we fixed beforehand. Its measurements are mostly of small molecules, and its desorptions mostly of weakly bound ones, near 200 K. The 55 free-energy barriers to desorption from metals were 22% off, mostly too high, which passes, but is no better than guessing one value for all (rev-vdW-DF2 was 30% off, mostly too low, and misses). Without Au and Ag r²SCAN+rVV10's error is 32%, which would miss. The 31 on bare oxides and graphite were 18% off, which passes (rev-vdW-DF2 was 29% off, and misses). The 20 prefactors of desorption were 1.5 decades off, mostly too high, which only just passes, but is no better than guessing one value for all. The 16 free-energy barriers to a first reaction on metals were 26% off, mostly too low, which misses (rev-vdW-DF2 was 26% off, mostly too low, and misses). The 14 free-energy barriers to a layer's decomposition on metals were 51% off, mostly too high, which misses, and is no better than guessing one value for all (rev-vdW-DF2 was 50% off, and misses). The worst was four times too high, in a perfect layer that left its fragments no free site, and 3 more layers gave no value. The 10 chances that a precursor reacts at a collision were 4.2 decades off, too high in 8, which misses, and is no better than guessing one value for all (rev-vdW-DF2 was 4.0 decades off, too high in 8, and misses). About half of those references are our estimates from the dose that saturates a face, whereas the calculation is for its best site. The 12 chances that H₂ or CH₄ reacts at a collision with a metal were 1.6 decades off, too high in 12, which passes (rev-vdW-DF2 was 1.0 decades off, too high in 10, and passes). The 43 full layers' densities were 27% off, which misses. On metals the outcome was right for 42 of 43 molecules that react on heating, and 18 of 27 that leave whole, which misses. Another 5 of its slowest cases hadn't ended. No rate was checked for a precursor of Mo, Ru or Hf, on a native oxide, or for any precursor on a layer.", "Of 30 random early layers that were searched again, twice as hard and from another seed, 28 (nine on conductors) were compared in r²SCAN+rVV10, as the other two had since been given another form. The full layer's count changed in 10 (36%), by one molecule in seven and by two in three, so its density is rough. At the same coverage the mean energy of adding moved by 0.05 eV on average (4% of its mean size), either way. The first molecule's moved by over 0.1 eV in five, and by 0.69 eV (32%) at most.", "Every molecule takes one form, that of the first on the clean face, and counts only if it lies about as close to the face as that. Later reactions, such as further bonds to the face or cross-links, are left out, as are the barriers to adding each molecule. The cell holds a whole number of molecules, so the density comes in steps of 0.56 per nm². A real layer has disorder and gaps that so small a cell can't show.", "Energies are electronic ones, extrapolated to no smearing, with no zero-point, thermal or entropy terms and no spin–orbit coupling. They hold for this slab and coverage, and the slab's size wasn't varied for this case.", "These are calculated steps on ideal slabs, and no forecast of whether or where a film grows, even where the methods agree. A rule that we built on such steps called 22 of 50 published cases of selective deposition rightly (44%), where always saying “no selectivity” gets 25."], "doubts": ["Some of these results are doubtful; see the notes after them."], "coverages": {"about": "An energy of adding is the equation's, for each molecule that was added since the row before, and is negative where that is favourable. Heights are those of each molecule's top atom above the clean face's four highest heavy atoms. The hidden share and the widest opening (a circle's diameter) are of the molecules' van der Waals spheres, seen from straight above. The spacing is the mean distance to the nearest molecule's foot. Charges are Bader's, for each molecule's largest fragment. All but the energies are r²SCAN+rVV10's.", "in_order": [{"molecules": 0, "per_nm2": 0.0, "dipole_e_Å": -0.25, "work_function_eV": 2.81}, {"molecules": 1, "per_nm2": 0.6, "energy_of_adding_eV": {"r²SCAN+rVV10": -2.97, "rev-vdW-DF2": -2.53, "optB88-vdW": -2.76, "RPBE": -1.18}, "bonds_to_the_face": {"S–Ti": {"for_each_molecule": 4.0, "mean_Å": 2.64}}, "heights_Å": [4.6], "spacing_Å": 7.0, "hidden_share": 0.25, "widest_opening_Å": 9.1, "charge_e": -0.61, "dipole_e_Å": -0.73, "work_function_eV": 3.28}, {"molecules": 2, "per_nm2": 1.1, "bonds_to_the_face": {"S–Ti": {"for_each_molecule": 3.5, "mean_Å": 2.6}}, "heights_Å": [4.5, 4.9], "spacing_Å": 4.9, "hidden_share": 0.49, "widest_opening_Å": 6.0, "charge_e": -0.57, "dipole_e_Å": -1.12, "work_function_eV": 3.68}, {"molecules": 3, "per_nm2": 1.7, "bonds_to_the_face": {"S–Ti": {"for_each_molecule": 3.7, "mean_Å": 2.59}}, "heights_Å": [4.9, 4.9, 5.1], "spacing_Å": 4.4, "hidden_share": 0.72, "widest_opening_Å": 3.7, "charge_e": -0.55, "dipole_e_Å": -1.16, "work_function_eV": 3.72}, {"molecules": 4, "per_nm2": 2.2, "bonds_to_the_face": {"S–Ti": {"for_each_molecule": 4.0, "mean_Å": 2.59}}, "heights_Å": [5.1, 5.1, 5.1, 5.1], "spacing_Å": 3.8, "hidden_share": 0.86, "widest_opening_Å": 2.7, "charge_e": -0.52, "dipole_e_Å": -1.12, "work_function_eV": 3.69}, {"molecules": 5, "per_nm2": 2.8, "is": "the full layer", "bonds_to_the_face": {"S–Ti": {"for_each_molecule": 4.0, "mean_Å": 2.57}}, "heights_Å": [5.1, 5.1, 5.2, 5.4, 5.5], "spacing_Å": 3.5, "hidden_share": 0.97, "widest_opening_Å": 0.9, "charge_e": -0.5, "dipole_e_Å": -1.06, "work_function_eV": 3.63}, {"molecules": 6, "per_nm2": 3.4, "is": "one more than the full layer", "bonds_to_the_face": {"S–Ti": {"for_each_molecule": 4.0, "mean_Å": 2.57}}, "heights_Å": [5.4, 5.6, 5.6, 5.8, 5.8, 5.9], "spacing_Å": 3.3, "hidden_share": 1.0, "widest_opening_Å": 0.3, "charge_e": -0.5, "dipole_e_Å": -0.94, "work_function_eV": 3.47}]}, "full_layer": {"criterion": "By our own criterion the layer is full once further molecules would each gain over 1.3 eV less than the first, on average. That is, roughly and within bounds of our own, how much more weakly a molecule could bind and still be taken up and stay at 200 °C.", "molecules": 5, "per_nm2": 2.8, "count_by_each_method_among_the_listed_coverages": {"r²SCAN+rVV10": 5, "rev-vdW-DF2": 5, "optB88-vdW": 5, "RPBE": 5}}, "values": [{"quantity": "the energy of adding the first molecule", "eV": {"r²SCAN+rVV10": -2.97, "rev-vdW-DF2": -2.53, "optB88-vdW": -2.76, "RPBE": -1.18}, "agreement": "The slab's 3 methods with dispersion agree on the sign, and span 0.44 eV, or 15% of r²SCAN+rVV10's value. RPBE, without dispersion, has the same sign as r²SCAN+rVV10."}, {"quantity": "the mean energy of adding a molecule, up to the full layer", "eV": {"r²SCAN+rVV10": -2.77, "rev-vdW-DF2": -2.41, "optB88-vdW": -2.7, "RPBE": -0.67}, "agreement": "The slab's 3 methods with dispersion agree on the sign, and span 0.36 eV, or 13% of r²SCAN+rVV10's value. RPBE, without dispersion, has the same sign as r²SCAN+rVV10."}], "notes": ["On a 3×3 mesh of k-points, r²SCAN+rVV10 moves the first molecule's energy by -0.09 eV (3%).", "On a 3×3 mesh of k-points, r²SCAN+rVV10 moves the full layer's mean energy by -0.04 eV (1%).", "optB88-vdW's values are less sure, since the program warned of the cell with 5 molecules and the cell with 6 molecules (density in vacuum).", "rev-vdW-DF2's values are less sure, since the program warned of the cell with 5 molecules and the cell with 6 molecules (density in vacuum).", "RPBE's values are less sure, since the program warned of the cell with 5 molecules and the cell with 6 molecules (density in vacuum)."], "structure": {"about": "The full layer as r²SCAN+rVV10 relaxed it, in Å, without the hydrogens on carbon. The vacuum lies along +z.", "cell_in_the_plane": [[13.36, 0.0], [0.0, 13.36]], "molecules": ["C 3.08 10.10 16.88; C 3.45 9.47 15.54; S 1.97 8.97 14.60; S 5.65 -0.80 14.55; C 5.29 0.67 15.58; C 4.89 0.27 16.99", "C 6.81 8.21 16.90; C 7.39 8.58 15.54; S 8.10 7.15 14.65; S 4.93 5.99 14.59; C 5.35 4.44 15.46; C 6.14 4.64 16.73", "C 14.34 6.34 17.12; C 14.91 5.74 15.85; S 13.63 5.33 14.61; S 0.92 -1.14 14.63; C -0.28 -1.93 15.75; C -0.54 -1.13 17.01", "C 10.46 3.13 16.61; C 9.88 3.82 15.39; S 8.51 2.90 14.61; S 10.38 -0.11 14.57; C 9.19 -0.99 15.64; C 8.81 -0.19 16.88", "C 10.92 8.04 17.08; C 11.44 7.86 15.67; S 10.74 9.10 14.53; S 2.27 2.65 14.60; C 0.93 2.19 15.75; C 1.49 1.70 17.07"], "atoms_of_the_face_that_they_are_bonded_to": "Ti 0.04 -0.08 12.37; Ti 2.64 1.41 12.36; Ti 11.98 9.34 12.36; Ti 1.36 10.67 12.71; Ti 4.04 12.08 12.34; Ti 6.66 -0.02 12.36; Ti 9.35 1.33 12.68; Ti 0.03 6.62 12.36; Ti 2.64 8.06 12.37; Ti 10.67 12.08 12.36; Ti 1.34 4.02 12.71; Ti 4.02 5.39 12.35; Ti 6.67 6.63 12.65; Ti 9.35 8.02 12.66; Ti 8.04 3.94 12.36"}, "notes_on_the_results": {"doubts": ["The program warned of the cell with 5 molecules (density in vacuum).", "The program warned of the cell with 6 molecules (density in vacuum)."]}, "run_times": ["search for a layer's packing with the learned potential PET-MAD and D3(BJ), 7 runs (176 to 272 atoms): 277 to 1,294 s each on 32 vCPUs (Intel Xeon).", "r²SCAN+rVV10 relaxation, with the learned potential PET-MAD choosing the steps, 3 runs (160 to 224 atoms): 111 to 441 s each on 16 vCPUs (AMD EPYC).", "r²SCAN+rVV10 single point, with a search for lower electronic states, 9 runs (160 to 256 atoms): 807 to 3,630 s each on 16 vCPUs (AMD EPYC, Intel Xeon).", "anneals by molecular dynamics, and relaxations with a learned potential, and not DFT, 6 runs (176 to 256 atoms): 136 to 169 s each on one shared H100.", "r²SCAN+rVV10 start of a relaxation, with the learned potential PET-MAD choosing the steps, 30 runs (176 to 256 atoms): 218 to 1,682 s each on 16 vCPUs (AMD EPYC, Intel Xeon).", "r²SCAN+rVV10 relaxation of a molecule in the DFT code, with the learned potential PET-MAD choosing the steps (16 atoms): 74 s on 8 vCPUs (Intel Xeon).", "r²SCAN+rVV10 single point of a molecule in the DFT code, with a search for lower electronic states (16 atoms): 91 s on 8 vCPUs (Intel Xeon).", "search for a layer's weakest molecule with the learned potential PET-MAD and D3(BJ) (240 atoms): 176 s on 16 vCPUs (AMD EPYC).", "rev-vdW-DF2 single point, with a search for lower electronic states, 7 runs (160 to 256 atoms): 241 to 1,307 s each on 16 vCPUs (AMD EPYC, Intel Xeon).", "optB88-vdW single point, with a search for lower electronic states, 7 runs (160 to 256 atoms): 499 to 1,610 s each on 16 vCPUs (AMD EPYC, Intel Xeon).", "RPBE single point, with a search for lower electronic states, 7 runs (160 to 256 atoms): 357 to 1,418 s each on 16 vCPUs (AMD EPYC, Intel Xeon).", "rev-vdW-DF2 single point of a molecule in the DFT code, with a search for lower electronic states (16 atoms): 29 s on 8 vCPUs (AMD EPYC).", "optB88-vdW single point of a molecule in the DFT code, with a search for lower electronic states (16 atoms): 31 s on 8 vCPUs (AMD EPYC).", "RPBE single point of a molecule in the DFT code, with a search for lower electronic states (16 atoms): 14 s on 8 vCPUs (AMD EPYC).", "r²SCAN+rVV10 single point, with a search for lower electronic states, 3 runs (160 to 240 atoms): 918 to 2,432 s each on 32 vCPUs (AMD EPYC, Intel Xeon)."]}